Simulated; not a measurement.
{"formula": "RbCu2PuBr6", "space_group": "R-3", "property": "band gap", "method": {"name": "HSE06, without phonons or spin–orbit coupling", "program": "dft", "known_error": "We have no test on such magnets, and in our tests on four magnetic dioxides of actinides HSE06 missed the measured gap by 0.3 eV on average."}, "notes": ["Whether the gap is direct is judged in the zone of the magnetic cell, which is twice as large as the crystal's primitive cell and folds its bands.", "Spin–orbit coupling, which is left out, splits a partly filled f shell, and may change this gap markedly.", "The remaining notes are on the crystal's structure and ground state.", "r²SCAN binds monovalent Cu in halides too weakly against divalent Cu and the metal, by 0.3 to 0.5 eV for each Cu atom in our tests against measurement. So it makes the real CuCl, CuBr and CuI unstable, and halides with less Cu too stable.", "A partly filled 5f shell has several states in r²SCAN, and a calculation can end in one that is up to 0.1 eV per atom above the lowest, with another gap and another ranking of the magnetic orders.", "r²SCAN puts the filled 5f levels of plutonium too high and the empty ones too low, so the real gap may be much wider than r²SCAN's, as it was by 1.5 to 2 eV in our tests of three dioxides.", "r²SCAN+rVV10 can choose the wrong magnetic order, or give one to a crystal that really has none."], "caution": "The crystal's structure or ground state is in some doubt; see the notes after the results.", "structure": {"cell": {"a": 7.035, "c": 24.559}, "sites": [["Rb", "3a", 0, 0, 0], ["Cu", "6c", 0, 0, 0.2262], ["Pu", "3b", 0, 0, 0.5], ["Br", "18f", 0.0013, 0.3378, 0.0974]], "relaxed_in": "r²SCAN+rVV10", "starting_structure": "a calculated one from the Alexandria database"}, "values": {"band_gap_eV": 2.89, "gap_type": "direct", "least_direct_gap_eV": 2.89, "band_gap_with_spin_orbit_eV": null}, "ground_state": {"method": "r²SCAN+rVV10", "program": "dft", "energy_above_hull_meV_per_atom": 101, "band_gap_eV": 0.98, "band_gap_with_spin_orbit_eV": 0.88, "magnetic_order": "antiferromagnetic", "kind_of_order_is_decided_in_this_method": false}, "notes_on_the_results": {"notes": ["HSE06 with spin–orbit coupling isn't set up here for magnets. The change that the coupling makes in r²SCAN+rVV10 would leave a gap of 2.79 eV, but what it does to this partly filled shell there needn't hold in HSE06.", "The remaining notes are on the crystal's structure and ground state.", "The ground state's moments on plutonium are the spins alone, without the orbital moments that spin–orbit coupling brings. The real moments on plutonium, and their order, may be quite different, or they may vanish.", "The magnetic order is undecided, since the states that were compared may fill their orbitals differently.", "An earlier run with moments ended about 32 meV per atom below the ground state that is given, in a state of the electrons that the final runs didn't find again. So the crystal's energy is probably too high by about that, and the differences between its magnetic orders are in doubt.", "In its magnetic order, a distortion strains the crystal by up to 0.4% and shifts atoms by up to 0.02 Å, which is averaged out in the structure that is given."]}, "run_times": {"this_property": ["HSE06 single point with band energies, 2 runs (20 atoms, 18 k-points, bands at 6 k-points, spin-polarised): 29 to 36 min each on 32 vCPUs (Intel Xeon).", "PBEsol+U single point, 2 runs (20 atoms, 4 k-points, spin-polarised): 32 s to 4.3 min each on 4 vCPUs (Intel Xeon).", "PBEsol+U search for the lowest filling of the orbitals (20 atoms, 4 k-points, spin-polarised, light settings): 8.0 min on 4 vCPUs (Intel Xeon).", "Together these used 35 vCPU-hours."]}}